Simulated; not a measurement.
{"formula": "Rb2Cr2O(AsO4)2", "space_group": "Pnma", "property": "magnetic ground state among collinear orders", "method": {"name": "r²SCAN+U (U = 1 eV on Cr)", "program": "dft", "known_error": "On oxides and halides with a U in our tests, it told rightly whether a magnet has a net moment or is an antiferromagnet in 158 of 184, missed measured ordered moments by 0.3 μB on average, and gave an order to 10 of 11 that really have none. Its competing phases and elements may have used any of our builds. Put on one zero, their energies agreed within 0.13 meV per atom in nine of ten, but about one magnetic run in fifty ended in another state."}, "notes": ["The moments are spins alone, and a site's is that within a sphere whose radius is about 0.4 of its atom's shortest bond.", "A label such as Cr1 counts that element's sites, in the structure's order.", "In our tests on oxides, the gap in r²SCAN with a U missed measured ones by 0.5 eV on average, and was about as often too wide as too narrow."], "caution": "Some of these results are doubtful; see the notes after them.", "values": {"magnetic_order": "ferrimagnetic", "kind_of_order_is_decided_in_this_method": false, "net_moment_μB_per_formula_unit": 1.5, "magnetisation_T": 0.077, "site_moments_μB": {"Cr1": [2.36, -2.36], "Cr2": [2.4, -2.4]}, "list_of_orders": [{"order": "spins opposed in all of the Cr1–Cr1 pairs at 2.85 Å, all of the Cr2–Cr2 pairs at 5.23 Å and none at 8.28 Å", "energy_meV_per_magnetic_atom": -6.3}, {"order": "spins opposed in all of the Cr1–Cr1 pairs at 2.85 Å, all of the Cr2–Cr2 pairs at 5.23 Å and all at 8.28 Å", "energy_meV_per_magnetic_atom": -6.3}, {"order": "spins opposed in all of the Cr1–Cr1 pairs at 2.85 Å, none of the Cr2–Cr2 pairs at 5.23 Å and half at 8.28 Å", "energy_meV_per_magnetic_atom": -6.2}, {"order": "the ground state's order (spins opposed in all of the Cr1–Cr1 pairs at 2.85 Å, half of the Cr2–Cr2 pairs at 5.23 Å and half at 8.28 Å)", "energy_meV_per_magnetic_atom": -6.1}, {"order": "parallel spins", "energy_meV_per_magnetic_atom": 0}]}, "structure": {"cell": {"a": 8.582, "b": 5.678, "c": 18.519}, "sites": [["Rb", "4c", 0.0358, 0.25, 0.2303], ["Rb", "4c", 0.1024, 0.25, 0.6377], ["Cr", "4a", 0, 0, 0], ["Cr", "4c", 0.2229, 0.25, 0.4416], ["As", "4c", 0.1806, 0.25, 0.8601], ["As", "4c", 0.3241, 0.25, 0.0536], ["O", "4c", 0.0055, 0.25, 0.478], ["O", "4c", 0.0366, 0.25, 0.9267], ["O", "4c", 0.0882, 0.25, 0.7821], ["O", "4c", 0.3122, 0.25, 0.1427], ["O", "4c", 0.4465, 0.25, 0.4335], ["O", "8d", 0.2033, 0.5075, 0.3694], ["O", "8d", 0.2293, 0.0038, 0.0198]], "relaxed_in": "r²SCAN+U (U = 1 eV on Cr)", "starting_structure": "a calculated one from the Materials Project"}, "ground_state": {"method": "r²SCAN+U", "program": "dft", "energy_above_hull_meV_per_atom": 0}, "notes_on_the_results": {"notes": ["By their coarse meshes of k-points, the list's energies can be several meV off.", "The magnetic order is undecided, since the lowest states are too close to rank with confidence. One of them has a net moment of 3.0 μB per formula unit, and the values are for another. Spins are opposed in all of the Cr1–Cr1 pairs at 2.84 Å and in half of the Cr1–Cr2 pairs at 2.97 Å.", "This is the lowest state found from 30 collinear starts. The list's distances and energies, per Cr, are from rougher runs with fewer k-points, on the structure relaxed from parallel spins. With the two compared states relaxed and with the full k-points, this state lies 8.3 meV per Cr below parallel spins. The order that is lowest in the list has no final run to set against this one, so the pattern of the opposed spins is in doubt. In rougher runs, whose k-points may differ, another magnetic order lies only 1.1 meV per Cr above the one that is given, and has a gap in r²SCAN+U that is about 0.4 eV wider. The list leaves out further states, from −5.9 up.", "In its magnetic order, a distortion shifts atoms by up to 0.01 Å, which is averaged out in the structure that is given."]}}